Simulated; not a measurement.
{"formula": "Zr2CSe", "space_group": "R-3m", "property": "Bader charges", "method": {"name": "r²SCAN, with Bader's analysis of the density", "program": "our DFT code", "known_error": "In our tests on over 100 crystals, our DFT code's and VASP's mean charges of an element differed by 0.01 e in the median, and by about 0.3 e at most, in perchlorates, where our DFT code's match a calculation with all the electrons."}, "notes": ["A Bader charge is not an oxidation state: in a salt it's usually smaller, and in an alloy it also counts how the atoms share the space.", "Our own script averages the atoms' charges, and gives any maximum of the density on a bond between two like atoms of a non-metal or metalloid to those atoms.", "Electrons between the atoms, as in an electride, count as an atom's unless the density has a maximum there."], "caution": "The crystal's structure or ground state is in some doubt; see the notes after the results.", "structure": {"cell": {"a": 3.498, "c": 18.897}, "sites": [["Zr", "6c", 0, 0, 0.271], ["C", "3a", 0, 0, 0], ["Se", "3b", 0, 0, 0.5]], "relaxed_in": "r²SCAN", "starting_structure": "a calculated one from the Alexandria database"}, "values": {"mean_charges_e": {"Zr": 1.77, "C": -2.24, "Se": -1.3}, "mean_basin_volumes_Å3": {"Zr": 13.2, "C": 15.5, "Se": 24.8}}, "ground_state": {"method": "r²SCAN", "program": "our DFT code", "energy_above_hull_meV_per_atom": 71, "magnetic_order": "none"}, "notes_on_the_results": {"notes": ["The remaining notes are on the crystal's structure and ground state.", "The crystal lies 71 meV per atom above another structure of this formula, one built by analogy with a form of Zr₂CS, in space group P6_3/mmc."]}, "run_times": {"this_property": ["Our DFT code, r²SCAN single point with Bader charges (4 atoms, 4,000 k-points): 17 s on 4 vCPUs (Intel Xeon)."]}}